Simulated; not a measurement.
{"formula": "CoIr4", "space_group": "I4/m", "property": "surface energy and work function", "of": {"face": "(1 1 0)", "terminations": ["Co, with Ir at 0.82 Å beneath it as cut", "Ir, with Ir at 0.88 Å and Ir at 1.71 Å beneath it as cut"]}, "method": {"name": "r²SCAN on a slab", "program": "dft", "known_error": "In our r²SCAN tests on four faces of Fe and Ni, work functions were 0.25 to 1.0 eV too low, and Fe's mean surface energy matched measurement; other magnets' are untested."}, "notes": ["The slab was started in the crystal's magnetic order, and no other was tried at the face.", "The surface stress is rough: in our test on one face of a metal, it went from 0.8 to 1.9 N/m with the mesh and the thickness.", "The moments are sizes, for each element's outermost atoms, however deep those lie. Each is within a sphere whose radius is about 0.4 of its atom's shortest bond, so a change in that bond at the face changes the value by that alone.", "The cut breaks 37.3 Co–Ir (2.67 to 2.69 Å) and 24.8 Ir–Ir (2.66 to 2.68 Å) bonds per nm², for the two new faces together.", "The slab's two sides differ, so its energy and stress are their means, and any pair of numbers is in the order of the terminations.", "The slab is bare and stoichiometric. A learned potential (PET-OMat) chose its cut and starting positions, from which r²SCAN relaxed it, with its middle held. A reconstruction may have been missed, and no other thickness was tried.", "The values leave out spin–orbit coupling.", "The remaining notes are on the crystal's structure and ground state.", "r²SCAN puts the magnetic metals Cr, Fe and Co too low in energy beside many of their compounds, so one that has been made can seem unstable, most of all where that element is among its competing phases.", "r²SCAN can give a metal moments that are too large, or that the real one lacks, and can choose the wrong order."], "caution": "The crystal's structure or ground state is in some doubt; see the notes after the results.", "values": {"mean_surface_energy_J_per_m2": 3.06, "work_function_eV": [4.49, 4.95], "mean_tensile_surface_stress_averaged_over_directions_N_per_m": 1.9, "outer_atoms_move_out_from_slab_middle_A": [{"Co": -0.17}, {"Ir": -0.16}], "moment_within_spheres_of_topmost_atoms_μB": [{"Co": 2.16}, {"Co": 1.98}], "their_moment_within_spheres_in_the_crystal_μB": [{"Co": 1.97}, {"Co": 1.97}]}, "structure": {"cell": {"a": 5.992, "c": 3.801}, "sites": [["Co", "2a", 0, 0, 0], ["Ir", "8h", 0.2015, 0.397, 0]], "relaxed_in": "r²SCAN", "starting_structure": "a calculated one from the Alexandria database", "slab": {"atoms": 20, "thickness_A": 17.0, "surface_cell": {"a": 3.8, "b": 4.64, "gamma": 65.8}}}, "ground_state": {"method": "r²SCAN", "program": "dft", "energy_above_hull_meV_per_atom": 6, "magnetic_order": "antiferromagnetic", "kind_of_order_is_decided_in_this_method": false}, "notes_on_the_results": {"notes": ["Another cut of this face gives 3.06 J/m².", "The remaining notes are on the crystal's structure and ground state.", "The magnetic order is undecided, since the lowest states are too close to rank with confidence."]}, "run_times": {"this_property": ["The learned potential PET-OMat, first guess at the structure, which DFT may not use (20 atoms): 19 s on 4 vCPUs (Intel Xeon).", "The learned potential PET-OMat, screening and relaxations of candidate slabs, 3 runs (at most 96 atoms): from 50 s to 76 s (both of those: 1 face) on 16 vCPUs (AMD EPYC), summing to 3.2 min.", "r²SCAN relaxation in a fixed cell, 6 runs (spin-polarised, cell with vacuum): from 87 s (20 atoms, 100 k-points, 5 steps) to 7.5 min (80 atoms, 16 k-points, 5 steps) on 16 vCPUs (AMD EPYC), summing to 34 min.", "r²SCAN single point, 10 runs (spin-polarised): from 94 s (20 atoms, 900 k-points) to 12 min (80 atoms, 36 k-points, cell with vacuum) on 16 vCPUs (AMD EPYC), summing to 58 min.", "Together these used 25 vCPU-hours.", "These runs were for 6 cuts of its faces together."]}}